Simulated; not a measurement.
{"material": "amorphous Bi₅₄La₂₆Hf₂₀ oxide", "nominal_atomic_percent": {"Bi": 20.77, "Hf": 7.69, "La": 10.0, "O": 61.54}, "how_its_cells_were_made": "The learned potential PET-MAD-S 1.6 cooled 6 melts of about 100 atoms (starting temperature 4300 to 4500 K) at 95 to 98 K/ps, with its pressure corrected to DFT's, to 45% of their starting temperature, and then to 300 K in a few ps. VASP, in r²SCAN+rVV10 without spin, then relaxed each glass's atoms and volume at 0 K. Springs kept the hot anions from pairing. So fast a quench leaves more disorder than a real glass has, and the composition may really crystallise or unmix.", "cell": "Number 1 of 6. One cell's values scatter about the glass's.", "atoms_in_the_cell": {"Bi": 20, "Hf": 8, "La": 10, "O": 61}, "structure": {"method": "A learned potential's quench, last relaxed in r²SCAN+rVV10 by our DFT code.", "cubic_cell_side_angstrom": 11.77, "positions_angstrom": {"Bi": [[8.15, 7.36, 1.81], [5.78, 8.75, 9.25], [11.65, 3.07, 3.62], [8.72, 2.72, 6.03], [1.87, 0.56, 4.85], [8.92, 9.94, 4.33], [4.63, 3.19, 10.52], [0.87, 9.57, 0.99], [10.76, 0.34, 10.03], [6.27, 0.27, 10.46], [9.78, 0.07, 1.65], [6.54, 5.91, 11.06], [3.66, 11.42, 8.25], [4.27, 7.5, 2.03], [6.28, 0.93, 3.47], [0.84, 8.33, 5.82], [8.56, 3.22, 9.39], [1.36, 2.8, 8.38], [11.31, 5.38, 6.98], [0.67, 9.04, 9.32]], "Hf": [[9.07, 5.97, 4.64], [8.74, 9.33, 10.9], [11.62, 3.16, 0.24], [6.18, 5.01, 3.64], [3.23, 5.76, 8.16], [11.06, 11.52, 6.8], [9.33, 7.99, 7.47], [2.11, 6.07, 11.09]], "La": [[5.73, 8.53, 5.6], [10.26, 6.27, 10.56], [3.03, 5.77, 5.0], [0.21, 6.26, 2.39], [3.4, 3.52, 1.95], [8.26, 3.48, 1.37], [2.35, 0.49, 0.01], [6.67, 5.5, 7.18], [7.42, 11.47, 7.03], [4.79, 2.66, 6.85]], "O": [[1.31, 7.32, 4.05], [9.48, 0.46, 7.96], [3.5, 0.61, 6.2], [8.96, 6.1, 6.73], [10.67, 9.95, 10.14], [10.96, 6.9, 8.39], [4.48, 11.05, 10.44], [7.0, 7.78, 7.81], [7.94, 5.24, 9.4], [8.22, 9.2, 6.15], [2.74, 3.98, 6.94], [6.01, 3.22, 2.77], [4.19, 5.48, 2.97], [6.93, 10.6, 4.28], [1.67, 6.53, 6.93], [7.22, 3.02, 7.52], [7.0, 8.33, 11.3], [3.65, 4.68, 11.67], [8.55, 11.16, 0.1], [0.44, 11.66, 8.53], [8.39, 5.84, 0.32], [1.51, 4.38, 3.56], [1.85, 4.72, 9.43], [9.9, 3.6, 7.79], [7.76, 4.34, 5.14], [10.01, 1.87, 0.7], [1.74, 10.01, 10.89], [2.34, 6.86, 1.2], [8.12, 1.34, 2.65], [10.11, 3.91, 10.81], [1.31, 2.39, 1.5], [4.16, 1.87, 0.49], [10.73, 4.07, 2.03], [9.01, 8.06, 9.42], [5.29, 10.07, 7.42], [7.06, 6.78, 4.69], [10.71, 9.55, 7.19], [3.28, 7.0, 9.73], [4.17, 7.89, 4.1], [11.62, 11.43, 0.49], [5.1, 4.45, 5.31], [0.6, 7.47, 10.77], [4.46, 6.76, 6.86], [4.88, 4.6, 8.61], [0.52, 5.07, 0.17], [3.12, 1.77, 8.9], [0.43, 1.47, 6.09], [6.65, 1.44, 5.46], [8.16, 5.24, 2.88], [7.28, 10.41, 9.48], [9.91, 7.12, 3.15], [9.52, 11.62, 5.37], [6.57, 3.71, 11.41], [2.28, 10.8, 1.81], [0.72, 10.7, 5.36], [6.09, 6.23, 1.65], [9.73, 8.19, 0.44], [10.56, 4.55, 4.78], [0.69, 2.0, 10.55], [10.75, 7.27, 5.73], [5.6, 0.79, 8.43]]}}, "density": {"method": "The volume that VASP's r²SCAN+rVV10 gave after the learned potential's quench.", "known_error": "It was 4% from the measured density (root mean square) in 45 oxide glasses and dense films.", "g_per_cm3": 8.12}, "thermal_conductivity": {"method": "Calculated by the harmonic theory of Allen and Feldman, in r²SCAN+rVV10 without spin, by our plane-wave PAW DFT code. That relaxed the cell's atoms again at its volume, to 0.003 eV/Å, and found its force constants by perturbation theory, at 500 eV and Γ. They were interpolated to 4×4×4 wavevectors, with the long-ranged forces of the Born charges. A mode's diffusivity sums its couplings to the others by the heat flux, and we gave that sum's delta function a Gaussian's standard deviation of 0.83 meV, which is four spacings of the lower half of the modes. The modes have Bose–Einstein statistics, and the structure is frozen at every temperature. Anharmonicity, the long free paths of sound waves, any electrons' heat and a film's interfaces are left out.", "known_error": "It usually reads low, and it failed its check on films. For about 55 bulk oxide glasses at room temperature, it gave a median 0.8 of the measured value, and 0.65 to 1.1 for eight in ten. About a quarter of those were measured as diffusivities, which we multiplied by our own heat capacities. For 19 oxide and nitride films the median was 0.8 too, but that range was 0.5 to 1.6, and it predicted the changes between one laboratory's films no better than assuming none. In–Zn and In–Ga–Zn oxides read 0.45 to 0.75, and no oxide of Hf or Zr could be checked. Other temperatures are nearly unchecked, and the cold values can be much lower still, as Si₃N₄'s was at 100 K.", "at_300_k_w_per_m_k": 0.587, "along_x_y_and_z_at_300_k_w_per_m_k": [0.593, 0.563, 0.604], "by_temperature_w_per_m_k": {"100 K": 0.316, "150 K": 0.423, "200 K": 0.5, "250 K": 0.552, "300 K": 0.587, "400 K": 0.628, "500 K": 0.651, "600 K": 0.663}}, "dielectric_response": {"method": "Perturbation theory in r²SCAN+rVV10 by our DFT code, on a shifted 2×2×2 mesh, with the ions' part from the harmonic modes at Γ. One soft mode can dominate that part in a cell.", "known_error": "These weren't themselves checked against measurements. In 356 oxide cells both constants were a median 2% above those of a method in VASP, whose static constant erred by about 25% against measured oxides. That one was 1.6 to 1.8 times too high for five of nine films with much La or Zr, and only 0.4 to 0.6 of the four highest measured constants, those of Nb₂O₅, SrTa₂O₆, LaLuO₃ and a bismuth borate.", "electronic_dielectric_constant": 4.84, "static_dielectric_constant": 26.6, "mean_born_charges_e": {"Bi": 3.7, "Hf": 5.02, "La": 4.23, "O": -2.56}}, "run_times": ["r²SCAN+rVV10 relaxation, perturbation theory with a field and Allen–Feldman sums in our DFT code (99 atoms): 943 s on 16 vCPUs (AMD EPYC)."]}